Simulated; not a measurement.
{"formula": "SiC", "crystal": "3C-SiC", "space_group": "F-43m", "property": "how much a point defect lowers the lattice thermal conductivity", "of": {"defect": "Sr on C's site", "site": "4c (0.25, 0.25, 0.25)", "charge": 4, "unpaired_electrons": 0, "guest's_distance_from_that_site_in_r²SCAN_Å": 0.0, "masses_amu": {"Sr": 87.6, "C": 12.0}, "1e20_per_cm3_as_percent_of_the_atoms": 0.1}, "series": ["Defects on C's site in 3C-SiC, at a charge of +4, as scatterers of heat", "Sr on C's site in 3C-SiC, at each charge, as a scatterer of heat", "Sr on C's site in different crystals, at a charge of +4, as a scatterer of heat"], "method": {"programs": "VASP 6.6.1 for the forces, phono3py 4.13 for three-phonon scattering and the Boltzmann equation, FourPhonon 1.3 for four-phonon scattering, and our own scripts for the sum over the three lowest branches, isotope scattering (by Tamura's formula), relaxations, force constants and T-matrix", "steps": ["The defect's spin and starting structure were taken from a separate search of ours in VASP, among several structures. By that search's energies in r²SCAN, set against HSE06's band edges, this is its stable charge for Fermi levels from 0 to 0.8 eV above the valence-band top, in a gap of 2.23 eV.", "It was relaxed in r²SCAN in supercells of 64 and 216 sites, and from r²SCAN's structure in HSE06 and in PBEsol in 64, each at that method's own lattice constants, in a uniform background charge. Since one k-point can distort a defect in the small supercell, r²SCAN relaxed it there with 4 symmetric ones, and the force that one alone then leaves was taken out of the other two methods' relaxations. Its distances and stretching constants are given for the large supercell in r²SCAN, and for the small one in the other two.", "In each of those, force constants were calculated for the guest and its first neighbours, and for any far-moved or spin-bearing atoms and their neighbours, by moves of ±0.02 Å, with symmetry used for equivalent atoms. HSE06 and PBEsol take the change from the small supercell to the large one from r²SCAN. Further out, to about 8 Å, the change in the force constants comes from the defect's strain and the pure crystal's third-order constants.", "Each phonon's rate of scattering is the T-matrix's, which holds to all orders for one defect in an endless crystal (after Mingo and others, 2010). It's averaged over the defect's orientations, multiplied by the concentration, and added to the phonon's other rates. A rate that is given for a frequency is a weighted mean over the phonons within about 12% of it, each scaled to it as the fourth power (or within about 20% and as the square, for the pure crystal's). So near a sharp resonance it can be far from the rate at that very frequency. Mass and bonds interfere, so their separate parts don't add up to the whole. A resonance here is a frequency at which one scattering channel's phase shift rises through an odd multiple of π/2, where that channel scatters as strongly as it can. It may be sharp or very broad, and is counted only if the shift goes on by at least 0.1π before it falls back. The shifts are found with the crystal's spectrum smoothed over about 0.2% of its highest frequency, so a resonance that needs a sharper feature of that spectrum, such as a flat band's edge, isn't counted. In 200 tests on coarser grids of frequencies and wavevectors, 96% gave the same result within 3%. In the others the lowest resonance moved by up to 60%, or was found on only one grid.", "The pure crystal was relaxed in each method, at 0 K and with no thermal expansion. HSE06's was relaxed in r²SCAN with the hybrid's change in the forces and stress added, as found in a supercell of 64 atoms.", "Its harmonic force constants come from moving each atom by ±0.02 Å, in r²SCAN in a supercell of 216 atoms. HSE06's and PBEsol's are those, plus the method's own difference from r²SCAN in 64 atoms. Each supercell has one k-point, away from Γ, and a cutoff of 420 eV. The dipoles' long-range part has VASP's Born charges in PBEsol, and the electronic permittivity in r²SCAN from our DFT code. It's multiplied by 1.02 in HSE06 and 0.92 in PBEsol, as fitted to their distant force constants.", "Its third- and fourth-order constants were fitted to the forces in small, randomly shaken supercells, in r²SCAN and in PBEsol. HSE06 has no fit of its own. It takes r²SCAN's, with the third order multiplied by 1.02, the ratio of the two methods' cubic forces in one shaken supercell.", "The conductivity is the lattice's alone, with three-phonon, four-phonon and natural isotope scattering, and is a mean over directions unless one is named. Relaxation times were summed over a mesh of 29,791 wavevectors, except in the three lowest branches, which our own script summed over 6,000 distinct ones that crowd towards Γ. There the three- and four-phonon rates are interpolated, with the three-phonon ones near Γ calculated on meshes two and four times as fine. For longer waves than were calculated, both are taken to fall as the square of the frequency. What the full solution of the Boltzmann equation adds to the relaxation times' result was taken from a mesh of 9,261 wavevectors, and the tunnelling between branches was added."], "known_error": "This method missed our pass mark against measurements at 300 K. For 11 impurities that give few free carriers, r²SCAN's added thermal resistivity is typically off by a factor of 1.6, either way, where the mark was 1.5. The worst three are off by 2.5 to 3, and the conductivity itself typically by 22%. Of 21 pairs of their samples that differ clearly, 15 are in the right order. A twelfth impurity gave no result. It's much worse for dopants that give free carriers. For five in Si, 3C-SiC and GaN, the measured added resistivity is typically four times r²SCAN's, and can be far more, probably because the carriers' own scattering is left out. So these values aren't those of a crystal with that many free carriers. The change in the force constants is cut off beyond the nearest atoms, in every method alike. Against r²SCAN's own forces for a frozen sound wave, on ten dopants, that put the bonds' part of the scattering off by about 10% in the middle of the acoustic band, and by a typical factor of 1.5 (2.7 at worst) at the lowest frequencies tested, either way. Against published calculations of 12 defects, r²SCAN's added resistivity is within 40% for nine. For three shallow dopants it's about two to four times smaller than theirs, which we haven't explained."}, "results": {"r²SCAN": {"mean_conductivity_at_300_K_without_free_carriers_W_per_m_K": {"pure": 477, "1e17 per cm³": 471, "1e18 per cm³": 451, "1e19 per cm³": 353, "1e20 per cm³": 144, "1e21 per cm³": 30.6}, "defects_per_cm3_that_lower_it_by": {"a tenth": 2.4e+18, "half": 3.6e+19}, "with_1e20_defects_per_cm3": {"fall_at_300_K_percent": 70, "added_thermal_resistivity_at_300_K_m_K_per_kW": 4.8, "conductivity_at_300_K_with_part_of_the_scattering_W_per_m_K": {"the change of mass alone": 196, "the change of the bonds alone": 161}, "other_conductivities_W_per_m_K": {"at 200 K": {"pure": 921, "with_defects": 182}, "at 400 K": {"pure": 317, "with_defects": 120}, "at 600 K": {"pure": 190, "with_defects": 91.8}, "with boundaries that limit free paths to 20 nm, at 300 K": {"pure": 37.9, "with_defects": 25.9}, "with boundaries that limit free paths to 100 nm, at 300 K": {"pure": 115, "with_defects": 54.5}, "with boundaries that limit free paths to 1000 nm, at 300 K": {"pure": 282, "with_defects": 97.1}}, "below_which_half_of_the_heat_is_carried_by_relaxation_times_at_300_K": {"frequency_THz": {"pure": 5.7}, "free_path_nm": {"pure": 470}}, "mean_scattering_rates_of_phonons_at_300_K_per_ns": {"2 THz": {"by_their_mass_alone": 0.57, "in_the_pure_crystal": 1.9}, "3 THz": {"by_their_mass_alone": 4.0, "in_the_pure_crystal": 9.2}, "4 THz": {"by_their_mass_alone": 22, "in_the_pure_crystal": 8.1}, "6 THz": {"by_their_mass_alone": 320, "in_the_pure_crystal": 25}, "8 THz": {"by_their_mass_alone": 100, "in_the_pure_crystal": 28}, "12 THz": {"in_the_pure_crystal": 100}}}, "the_guest's_neighbours": [{"to": "4 Si", "distance_Å": 2.69, "stretching_constant_eV_per_Å2": 7.6}], "C's_neighbours_in_the_pure_crystal": [{"to": "4 Si", "distance_Å": 1.89, "stretching_constant_eV_per_Å2": 10.0}], "principal_stiffnesses_against_moving_that_atom_alone_eV_per_Å2": {"Sr": [6.9, 6.9, 6.9], "C in the pure crystal": [25.4, 25.4, 25.4]}}, "HSE06": {"mean_conductivity_at_300_K_without_free_carriers_W_per_m_K": {"pure": 517, "1e17 per cm³": 510, "1e18 per cm³": 488, "1e19 per cm³": 377, "1e20 per cm³": 148, "1e21 per cm³": 30.7}, "defects_per_cm3_that_lower_it_by": {"a tenth": 2.3e+18, "half": 3.3e+19}, "with_1e20_defects_per_cm3": {"fall_at_300_K_percent": 71, "added_thermal_resistivity_at_300_K_m_K_per_kW": 4.8, "conductivity_at_300_K_with_part_of_the_scattering_W_per_m_K": {"the change of mass alone": 204, "the change of the bonds alone": 162}, "other_conductivities_W_per_m_K": {"at 200 K": {"pure": 986, "with_defects": 183}, "at 400 K": {"pure": 344, "with_defects": 125}, "at 600 K": {"pure": 207, "with_defects": 96.1}, "with boundaries that limit free paths to 20 nm, at 300 K": {"pure": 39.1, "with_defects": 26.5}, "with boundaries that limit free paths to 100 nm, at 300 K": {"pure": 121, "with_defects": 55.8}, "with boundaries that limit free paths to 1000 nm, at 300 K": {"pure": 305, "with_defects": 99.6}}, "below_which_half_of_the_heat_is_carried_by_relaxation_times_at_300_K": {"frequency_THz": {"pure": 5.8}, "free_path_nm": {"pure": 510}}, "mean_scattering_rates_of_phonons_at_300_K_per_ns": {"2 THz": {"by_their_mass_alone": 0.57, "in_the_pure_crystal": 1.9}, "3 THz": {"by_their_mass_alone": 4.0, "in_the_pure_crystal": 8.5}, "4 THz": {"by_their_mass_alone": 22, "in_the_pure_crystal": 7.4}, "6 THz": {"by_their_mass_alone": 310, "in_the_pure_crystal": 22}, "8 THz": {"by_their_mass_alone": 100, "in_the_pure_crystal": 28}, "12 THz": {"by_their_mass_alone": 64, "in_the_pure_crystal": 91}}}, "the_guest's_neighbours": [{"to": "4 Si", "distance_Å": 2.67, "stretching_constant_eV_per_Å2": 7.8}], "C's_neighbours_in_the_pure_crystal": [{"to": "4 Si", "distance_Å": 1.88, "stretching_constant_eV_per_Å2": 10.5}], "principal_stiffnesses_against_moving_that_atom_alone_eV_per_Å2": {"Sr": [6.9, 6.9, 6.9], "C in the pure crystal": [26.1, 26.1, 26.1]}}, "PBEsol": {"mean_conductivity_at_300_K_without_free_carriers_W_per_m_K": {"pure": 463, "1e17 per cm³": 459, "1e18 per cm³": 443, "1e19 per cm³": 352, "1e20 per cm³": 144, "1e21 per cm³": 28.9}, "defects_per_cm3_that_lower_it_by": {"a tenth": 3e+18, "half": 3.9e+19}, "with_1e20_defects_per_cm3": {"fall_at_300_K_percent": 69, "added_thermal_resistivity_at_300_K_m_K_per_kW": 4.8, "conductivity_at_300_K_with_part_of_the_scattering_W_per_m_K": {"the change of mass alone": 186, "the change of the bonds alone": 145}, "other_conductivities_W_per_m_K": {"at 200 K": {"pure": 892, "with_defects": 181}, "at 400 K": {"pure": 306, "with_defects": 120}, "at 600 K": {"pure": 182, "with_defects": 91.6}, "with boundaries that limit free paths to 20 nm, at 300 K": {"pure": 37.5, "with_defects": 25.4}, "with boundaries that limit free paths to 100 nm, at 300 K": {"pure": 113, "with_defects": 53.2}, "with boundaries that limit free paths to 1000 nm, at 300 K": {"pure": 279, "with_defects": 95.9}}, "below_which_half_of_the_heat_is_carried_by_relaxation_times_at_300_K": {"frequency_THz": {"pure": 5.5}, "free_path_nm": {"pure": 510}}, "mean_scattering_rates_of_phonons_at_300_K_per_ns": {"2 THz": {"by_their_mass_alone": 0.67, "in_the_pure_crystal": 2.6}, "3 THz": {"by_their_mass_alone": 5.0, "in_the_pure_crystal": 8.7}, "4 THz": {"by_their_mass_alone": 30, "in_the_pure_crystal": 7.2}, "6 THz": {"by_their_mass_alone": 290, "in_the_pure_crystal": 25}, "8 THz": {"by_their_mass_alone": 85, "in_the_pure_crystal": 32}, "12 THz": {"by_their_mass_alone": 75, "in_the_pure_crystal": 100}}}, "the_guest's_neighbours": [{"to": "4 Si", "distance_Å": 2.68, "stretching_constant_eV_per_Å2": 7.3}], "C's_neighbours_in_the_pure_crystal": [{"to": "4 Si", "distance_Å": 1.89, "stretching_constant_eV_per_Å2": 10.1}], "principal_stiffnesses_against_moving_that_atom_alone_eV_per_Å2": {"Sr": [6.3, 6.3, 6.3], "C in the pure crystal": [24.3, 24.3, 24.3]}}}, "structure": {"host": {"cell_in_Å": {"r²SCAN": {"a": 4.354}, "HSE06": {"a": 4.344}, "PBEsol": {"a": 4.358}}, "sites_in_r²SCAN": [["Si", "4a", 0.0, 0.0, 0.0], ["C", "4c", 0.25, 0.25, 0.25]], "starting_structure": "a measured one from the Crystallography Open Database"}, "the_guest's_place_in_r²SCAN_as_fractions_of_the_cell": [0.25, 0.25, 0.25], "nearby_atoms_in_r²SCAN_in_Å_from_the_guest_with_x_along_a_and_y_in_the_plane_of_a_and_b": [["Sr", 0.0, 0.0, 0.0], ["Si", -1.55, -1.55, -1.55], ["Si", 1.55, 1.55, -1.55], ["Si", 1.55, -1.55, 1.55], ["Si", -1.55, 1.55, 1.55], ["C", 2.19, 2.19, 0.02], ["C", -2.19, -2.19, 0.02], ["C", -2.19, 0.02, -2.19], ["C", -0.02, 2.19, -2.19], ["C", 2.19, 0.02, 2.19], ["C", -0.02, -2.19, 2.19], ["C", 2.19, -2.19, -0.02], ["C", 0.02, -2.19, -2.19], ["C", 2.19, -0.02, -2.19], ["C", -2.19, 2.19, -0.02], ["C", -2.19, -0.02, 2.19], ["C", 0.02, 2.19, 2.19]]}, "notes": {"on all the methods": ["These values are for this defect alone, spread at random, with no clusters or precipitates. The higher concentrations may be far more than the crystal can dissolve.", "A charged defect comes with free carriers or with other defects that balance its charge, and their own scattering is left out, as is any heat that carriers conduct. For a shallow dopant, the free carriers can scatter more than the dopant does.", "The charge's pull on the ions is included only within the supercell. In 16 tests in r²SCAN, carrying it on to 11 Å by Coulomb's law typically raised the added resistivity by about 10% (from −4 to +21%), so it's probably a little low here, unless other charges screen that pull. The rates at the lowest frequencies typically rose by half, and at most nearly threefold, while some others fell. In 56 more tests it moved the lowest resonance by over 10% in about a tenth, and at most by a factor of two.", "Spin–orbit coupling is left out.", "In r²SCAN, the added resistivity at 1e20 per cm³ changes by 7.8% without the finest mesh of wavevectors, by relaxation times.", "In the small supercell, one k-point leaves a force of up to 0.15 eV/Å in r²SCAN on the structure that was relaxed with several. So the defect feels its periodic images strongly there, and the other methods' differences from r²SCAN are less sure.", "The pure crystal's own force constants and scattering rates were calculated once beforehand, in 93 core-hours, which the runs below leave out.", "VASP prints its BRMIX warning once in a charged cell's first, rough run, since that starts from neutral atoms' density. That one is harmless."], "on r²SCAN": ["The guest is held so loosely that it would move by 0.18 Å (root mean square) along its softest direction at 300 K, against 0.04 Å in the pure crystal. Harmonic force constants describe that poorly, so these values are rough.", "Left free, it lost some of the symmetry of r²SCAN's structure in the small supercell, but gained only 5 meV by that. The single k-point lacks that symmetry too and is the likely cause, so it was relaxed again with the symmetry held, and that is the structure used."], "on HSE06": ["The guest is held so loosely that it would move by 0.19 Å (root mean square) along its softest direction at 300 K, against 0.04 Å in the pure crystal. Harmonic force constants describe that poorly, so these values are rough.", "Left free, it lost some of the symmetry of r²SCAN's structure in the small supercell, but gained under 1 meV by that. The single k-point lacks that symmetry too and is the likely cause, so it was relaxed again with the symmetry held, and that is the structure used."], "on PBEsol": ["The guest is held so loosely that it would move by 0.25 Å (root mean square) along its softest direction at 300 K, against 0.05 Å in the pure crystal. Harmonic force constants describe that poorly, so these values are rough.", "Left free, it lost some of the symmetry of r²SCAN's structure in the small supercell, but gained under 1 meV by that. The single k-point lacks that symmetry too and is the likely cause, so it was relaxed again with the symmetry held, and that is the structure used."]}, "run_times": ["r²SCAN relaxation in VASP, 3 runs (64 to 216 atoms): 443 to 1,100 s each on 32 vCPUs (AMD EPYC).", "r²SCAN relaxation in VASP (64 atoms): 45 s on 16 vCPUs (AMD EPYC).", "r²SCAN force constants in VASP (64 atoms): 323 s on 16 vCPUs (AMD EPYC).", "the change in the force constants, and the supercell's stability, 4 runs: 1 to 2 s each on 4 vCPUs (AMD EPYC, Intel Xeon).", "r²SCAN force constants in VASP, 3 runs (216 atoms): 778 to 1,323 s each on 32 vCPUs (AMD EPYC).", "the T-matrix, and the Boltzmann equation in phono3py, 3 runs: 296 to 492 s each on 16 vCPUs (AMD EPYC, Intel Xeon).", "the scattering's phase shifts, for any resonances, 3 runs: 82 to 94 s each on 16 vCPUs (AMD EPYC, Intel Xeon).", "HSE06 relaxation in VASP, 2 runs (64 atoms): 271 to 277 s each on 16 vCPUs (AMD EPYC).", "HSE06 force constants in VASP (64 atoms): 973 s on 16 vCPUs (Intel Xeon).", "PBEsol relaxation in VASP, 2 runs (64 atoms): 41 to 110 s each on 16 vCPUs (AMD EPYC, Intel Xeon).", "PBEsol force constants in VASP (64 atoms): 308 s on 16 vCPUs (AMD EPYC)."]}